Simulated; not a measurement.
{"formula": "IrGa3", "space_group": "Cmcm", "property": "orbital make-up of the electronic states", "method": {"name": "r²SCAN, with Löwdin's projections of the states", "program": "our DFT code", "known_error": "In our tests on 61 crystals, our DFT code and VASP agreed within 0.05 eV on a centre and 1 point on a share nine times in ten, but another choice of orbitals often changes a share by 10 to 60% of itself, and typically moves a centre by 0.1 eV, or by 0.3 for an early metal's d and 0.7 for a metal's p."}, "notes": ["Our DFT code projects the states on free atoms' orbitals, made orthogonal by Löwdin's method, and our own script averages over energy, so counts and shares are approximate.", "A shell's centre is the mean energy of the middle 80% of its filled states, over all its element's atoms, and its marks are the means around their 10% and 90% points. Its count includes its share of the bonds, so a formally empty shell has one too.", "Energies are from the Fermi level, and states are counted down to −12 eV, or −17 for Ga 4s and Ga 4p. A shell may have gaps between its marks, so its centre is a mean and needn't be a level. Weight in a distant band can pull a mark far out, and the centre too.", "Densities of states are of both spins, and are converged to about 5%, except beside narrow peaks and in dips. Those at the Fermi level are averaged over about 0.1 eV, so beside a steep edge they take in its tail.", "The rest of the states lies in shells that aren't named, such as most elements' outer s, or in no orbital, as between the atoms. Most metals' empty p shells aren't projected on, so their neighbours' counts and shares take in part of that weight.", "These states are calculated without spin–orbit coupling, which would split Ir 5d."], "caution": "The crystal's structure or ground state is in some doubt; see the notes after the results.", "values": {"filled_shells": {"Ir 5d": {"electrons_per_atom": 8.1, "centre_eV": -3.2, "lower_mark_eV": -5.6, "upper_mark_eV": -1.2}, "Ga 4s": {"electrons_per_atom": 1.1, "centre_eV": -6.5, "lower_mark_eV": -10.2, "upper_mark_eV": -1.9}, "Ga 4p": {"electrons_per_atom": 2.0, "centre_eV": -4.3, "lower_mark_eV": -9.2, "upper_mark_eV": -0.9}}, "states_at_the_fermi_level_per_eV_per_atom": 0.3, "mean_states_per_eV_per_atom_in_ranges_from_the_fermi_level": {"−1.5 to 0 eV": 0.41, "−0.3 to 0 eV": 0.3, "0 to 0.3 eV": 0.31, "0 to 1.5 eV": 0.25}, "shares_at_the_fermi_level_percent": {"Ga 4p": 55, "Ir 5d": 26, "Ga 4s": 13, "the rest": 5}, "states_at_the_fermi_level_per_eV_per_atom_of_its_element": {"Ir 5d": 0.32, "Ga 4s": 0.053, "Ga 4p": 0.22}}, "structure": {"cell": {"a": 3.582, "b": 8.849, "c": 8.109}, "sites": [["Ir", "4c", 0, 0.2249, 0.25], ["Ga", "4c", 0, 0.9403, 0.25], ["Ga", "8f", 0, 0.3593, 0.5405]], "relaxed_in": "r²SCAN", "starting_structure": "a calculated one from the Alexandria database"}, "ground_state": {"method": "r²SCAN", "program": "our DFT code", "energy_above_hull_meV_per_atom": 21, "magnetic_order": "none"}, "notes_on_the_results": {"notes": ["Within 1.5 eV of the Fermi level the density of states, per eV and atom and averaged over about 0.1 eV, is highest (0.72) at −1.10 eV. It stays above half of that from −1.28 to −0.53 eV. Within 1.5 eV of the Fermi level it is lowest (0.18) at the upper end of that range.", "The remaining notes are on the crystal's structure and ground state.", "Another structure of this formula, one built by analogy with a form of IrIn₃, in space group Pnma, lies 13 meV per atom below the crystal."]}, "run_times": {"this_property": ["Our DFT code, r²SCAN single point with density of states (8 atoms, 605 k-points, 3,200-point k-mesh for the density of states): 36 s on 16 vCPUs (Intel Xeon)."]}}